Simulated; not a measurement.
{"formula": "Ag3Ga2Al4", "space_group": "P-1", "property": "electric field gradients and quadrupole couplings", "method": {"name": "r²SCAN", "program": "dft", "known_error": "In our tests on 74 crystals, 83 quadrupole couplings of various elements lay typically 10% from the measured ones, and within 25% four times in five, though small ones can be far off."}, "notes": ["The gradients are for atoms at rest. Vzz is the tensor's principal value of largest size. A coupling is the size of eQVzz/h, for the isotope's tabulated quadrupole moment Q (Stone, IAEA, INDC(NDS)-0833, 2021). A site's number counts its element's sites in the structure's order."], "caution": "Some of these results are doubtful; see the notes after them.", "values": {"sites": {"Ag1": {"Vzz_1e21_V_per_m2": 2.89, "asymmetry": 0.87}, "Ag2": {"Vzz_1e21_V_per_m2": -1.23, "asymmetry": 0.97}, "Ga": {"Vzz_1e21_V_per_m2": -2.55, "asymmetry": 0.78, "isotope": "69Ga", "quadrupole_coupling_size_MHz": 10.5, "highest_NQR_line_MHz": 5.78}, "Al1": {"Vzz_1e21_V_per_m2": 0.81, "asymmetry": 0.87, "Vzz_axis": "at 79° to its shortest bond (to Ag)", "isotope": "27Al", "quadrupole_coupling_size_MHz": 2.86, "highest_NQR_line_MHz": 0.773}, "Al2": {"Vzz_1e21_V_per_m2": 0.54, "asymmetry": 0.84, "Vzz_axis": "at 37° to its shortest bond (to Ga)", "isotope": "27Al", "quadrupole_coupling_size_MHz": 1.91, "highest_NQR_line_MHz": 0.519}}}, "structure": {"cell": {"a": 4.951, "b": 5.006, "c": 6.358, "alpha": 74.04, "beta": 84.82, "gamma": 81.24}, "sites": [["Ag", "1a", 0, 0, 0], ["Ag", "2i", 0.23, 0.1217, 0.5429], ["Ga", "2i", 0.1154, 0.5485, 0.779], ["Al", "2i", 0.3302, 0.669, 0.3328], ["Al", "2i", 0.4556, 0.2228, 0.1087]], "relaxed_in": "r²SCAN", "starting_structure": "a calculated one from the Alexandria database"}, "ground_state": {"method": "r²SCAN", "program": "dft", "energy_above_hull_meV_per_atom": 82, "magnetic_order": "none"}, "notes_on_the_results": {"notes": ["By Löwdin's projections, Al1's p orbital along the axis of Vzz holds 0.70 electrons, and the two across it 0.77 each on average; Al2's p orbital along the axis of Vzz holds 0.73 electrons, and the two across it 0.71 each on average. These counts move charge from anions to cations, so they compare only between sites with like neighbours, and to about 0.03 electron. In our tests an imbalance of under 0.2 electron followed the gradient poorly.", "At Ag1, Ag2 and Ga, a coarser mesh of k-points may change the gradient by up to a quarter, or by 0.04 × 10²¹ V/m² where it is small.", "Where the asymmetry is near 1, Vzz's sign and axis say little."]}, "run_times": {"this_property": ["r²SCAN single point with electric field gradients, 2 runs (9 atoms): 22 s (1,430 k-points) and 41 s (2,880 k-points) on 16 vCPUs (AMD EPYC).", "r²SCAN single point (9 atoms, 600 k-points): 16 s on 16 vCPUs (AMD EPYC).", "Together these used 21 vCPU-minutes."]}}